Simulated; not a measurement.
{"formula": "Hg3VS2F6", "space_group": "C2/m", "property": "relaxed structure and formation energy", "method": {"name": "r²SCAN+U+rVV10 (U = 1 eV on V)", "program": "dft", "known_error": "On oxides and halides with a U in our tests, it missed measured formation enthalpies by 0.03 eV per atom and volumes by 2% on average; but in 131 F-rich crystals, r²SCAN+rVV10, mostly without a U, made every volume smaller than the measured one, by 6% on average. Its competing phases and elements may have used any of our builds. Put on one zero, their energies agreed within 0.13 meV per atom in nine of ten, but about one magnetic run in fifty ended in another state."}, "notes": ["A learned potential took the relaxation's first steps, and DFT finished it. No distortion of lower symmetry was looked for, except any that an order of spins or orbitals brings, so the crystal may be unstable against one.", "The values with spin–orbit coupling rest on a further run, with no atom moved and the spins started along c. All the others leave it out.", "The hull is built from a list of measured and predicted phases of these elements, in the same method. Most of those were relaxed by a learned potential and then loosely by DFT, which in a few left the potential's cell as it was.", "The energies of the metals with a U, and of O₂, F₂ and Cl₂, each have a shift that is fitted to measured formation enthalpies.", "In our tests on fluorides of Cr and Co, the method favoured the metal's higher valence by about 0.2 eV per metal atom, which bears on the energy above the hull.", "A label such as Hg1 counts that element's sites, in the structure's order.", "In our tests on five chlorides and bromides, the gap in r²SCAN with a U was up to 1.5 eV too narrow. We have tested no fluoride, whose gap may be several eV too narrow.", "r²SCAN+U+rVV10 can choose the wrong magnetic order, or give one to a crystal that really has none.", "A U can give moments to a compound with one d electron that really has none, as it does the metal SrVO₃, and VO₂, whose ions really pair.", "With a U, an order of the d orbitals can distort a crystal far more than it really does."], "caution": "Some of these results are doubtful; see the notes after them.", "values": {"formation_energy_eV_per_atom": -1.851, "energy_above_hull_meV_per_atom": 0, "band_gap_eV": 1.31, "gap_is_direct": false, "least_direct_gap_eV": 1.49, "density_g_per_cm3": 6.72, "volume_Å3_per_atom": 17.1, "magnetic_order": "ferromagnetic", "kind_of_order_is_decided_in_this_method": false, "net_moment_μB_per_formula_unit": 1.0, "formation_energy_with_spin_orbit_eV_per_atom": -1.849, "band_gap_with_spin_orbit_eV": 1.3, "dimensions_of_bonding": 2, "is_polar": false, "nearest_neighbours_Å": {"V–F": 1.8, "Hg–S": 2.37}, "neighbours": {"Hg1": "2 S at 2.41 Å (180° apart) and 4 F at 2.71 Å", "Hg2": "2 S at 2.37 Å (180° apart) and 4 F (2 at 2.70 and 2 at 2.72 Å)", "V": "6 F (2 at 1.80 and 4 at 1.88 Å) [VF₆ octahedron]", "S": "3 Hg (2 at 2.37 and 1 at 2.41 Å)", "F1": "1 V at 1.80 Å and 2 Hg at 2.70 Å", "F2": "1 V at 1.88 Å and 2 Hg at 2.71 and 2.72 Å"}, "shortest_distances_of_other_pairs_Å": {"Hg–Hg": 3.72, "Hg–V": 3.72}, "lowest_mixture_of_other_formulas": [{"formula": "Hg3S2F2", "space_group": "I2_13", "share_of_atoms": 0.543, "formation_energy_eV_per_atom": -0.915, "structure_is_from": "the Materials Project"}, {"formula": "VF3", "space_group": "R-3c", "share_of_atoms": 0.299, "formation_energy_eV_per_atom": -3.189}, {"formula": "SF6", "space_group": "C2/m", "share_of_atoms": 0.081, "formation_energy_eV_per_atom": -1.936, "structure_is_from": "the Materials Project"}, {"formula": "Hg2VF6", "space_group": "P-1", "share_of_atoms": 0.078, "formation_energy_eV_per_atom": -2.295, "structure_is_from": "our own calculations"}], "energy_above_that_mixture_meV_per_atom": -67}, "structure": {"cell": {"a": 12.668, "b": 7.447, "c": 4.634, "beta": 110.16}, "sites": [["Hg", "2a", 0, 0, 0], ["Hg", "4f", 0.25, 0.25, 0.5], ["V", "2b", 0, 0.5, 0], ["S", "4i", 0.1364, 0, 0.5131], ["F", "4i", 0.4136, 0, 0.6006], ["F", "8j", 0.0937, 0.3184, 0.9389]], "relaxed_in": "r²SCAN+U+rVV10 (U = 1 eV on V)", "before_relaxation": {"source": "a calculated one, made by putting other elements into a structure from the Materials Project or the Crystallography Open Database and relaxing it with the learned potential PET-OMat", "space_group": "R-3m", "cell": {"a": 7.909, "c": 13.431}, "sites": [["Hg", "9d", 0.5, 0, 0.5], ["V", "3b", 0, 0, 0.5], ["S", "6c", 0, 0, 0.1189], ["F", "18h", 0.1136, 0.8864, 0.5806]]}}, "notes_on_the_results": {"notes": ["The lowest orders that were compared lie within 1 meV per magnetic atom of each other, so in this method the crystal would order only below about 10 K, if at all, unless other pairs of spins couple more strongly.", "The crystal's relaxation moved far from the starting structure.", "The crystal's relaxation began in space group R-3m with 12 atoms in the primitive cell, and didn't keep that symmetry.", "Through its 2 S and 4 F, each Hg shares edges with 4 Hg and 2 V. Through its 6 F, V shares edges with 6 Hg.", "The strongest bonds, judged by their lengths, form layers, and the shortest contact between those is F–F at 2.66 Å.", "The formation energy is relative to solid Hg, V's fitted energy, orthorhombic S₈ and F₂'s fitted energy.", "Another structure of this formula, one from our own calculations in space group C2/m too but with its atoms arranged differently, lies 55 meV per atom above the crystal.", "The magnetic order is undecided, since the lowest states are too close to rank with confidence.", "Occupations of the d shells' natural orbitals, out of 1 for each spin, with U = 1 eV on V: V, majority 0.98, 0.31, 0.26, 0.20 × 2 and minority 0.28, 0.25, 0.17, 0.16, 0.12.", "The electrons with a U may settle in several states, and this is the lowest that a search found in this cell. The orbitals with a U have less symmetry than the starting structure, and the atoms were free to follow.", "The band gap is indirect, from Γ to a point near k = (0, 0.38, 0.5). Both edges of the gap belong to the majority spin. The least direct gap within one spin lies at a point near k = (0, 0.27, 0.5). Here k is in the reciprocal axes of the conventional cell."]}, "run_times": {"relaxation_and_ground_state": ["r²SCAN+U+rVV10 single point, 4 runs (12 atoms, spin-polarised): from 35 s (80 k-points, light settings) to 44 s (128 k-points, light settings) on 4 vCPUs (Intel Xeon), summing to 2.6 min.", "r²SCAN+U+rVV10 single point (24 atoms, 50 k-points, spin-polarised, light settings): 17 s on 16 vCPUs (AMD EPYC).", "r²SCAN+U+rVV10 search for the lowest filling of the orbitals, 3 runs (12 atoms, spin-polarised, light settings): from 32 s (12 k-points) to 5.9 min (3×3×3 k-mesh) on 4 vCPUs (Intel Xeon), summing to 10 min.", "r²SCAN+U+rVV10 single point, 15 runs (12 atoms): from 8 s (36 k-points, spin-polarised, light settings) to 70 s (50 k-points, spin-polarised) on 4 vCPUs, summing to 6.0 min.", "r²SCAN+U+rVV10 single point, 6 runs (24 atoms, spin-polarised, light settings): from 7 s (20 k-points) to 21 s (64 k-points) on 16 vCPUs (AMD EPYC), summing to 68 s.", "r²SCAN+U+rVV10 relaxation, 7 runs (spin-polarised): from 12 s (12 atoms, 45 k-points, 2 steps) to 79 s (12 atoms, 48 k-points, 23 steps) on 16 vCPUs, summing to 2.9 min.", "r²SCAN+U+rVV10 single point with band energies, 3 runs (12 atoms, spin-polarised): from 7 s (36 k-points, bands at 18 k-points) to 40 s (192 k-points, bands at 106 k-points) on 16 vCPUs, summing to 58 s.", "r²SCAN+U+rVV10+SOC single point with band energies (12 atoms, 36 k-points, bands at 18 k-points): 18 s on 16 vCPUs (AMD EPYC).", "Together these used 2.8 vCPU-hours."]}}